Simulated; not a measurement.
{"series": "on Si(100)-(2×1), with one H on each dimer atom: MEt₃ binds at Si–H and loses Et as C₂H₆", "what_changes": "the central atom M", "about": "These values are gathered from the members' own records, and the series may have further members that aren't given here. A pair of members is compared in the methods that have both. The methods disagree on it if two put it in opposite orders, each by more than any stated margin, and it's otherwise too close to tell if one is within that margin. Signs are counted likewise. A percentage is null where the mean size is within the margin. Agreement between methods doesn't show that they're right.", "quantities": [{"quantity": "the barrier from the lowest earlier minimum on the surface to the saddle, in eV", "methods_and_checks": ["Plane-wave PAW DFT on slabs in VASP 6.6.1, with no zero-point terms. A learned potential proposed the structures, r²SCAN+rVV10 converged them, and any other method is a single point on those. This sort of step hasn't been checked against measurements. Where 17 of our saddles' energies from the gas were set against experiments, mostly for small molecules on silicon and metals, r²SCAN+rVV10 was off by 0.38 eV on average (70% of their mean size), and too low in 16. On the same structures the error was 0.30 eV (55%) in rev-vdW-DF2, 0.28 eV (51%) in RPBE. These checks, and any counts of repeated searches, are from calculations in our DFT code, another code. On our DFT code's structures for 81 cases, VASP's barriers and energies differed from that code's by a mean 0.016 eV in r²SCAN+rVV10 (1.4% of their mean size), by 0.009 eV or less in HSE06-D3(BJ) and RPBE (under 1%), and by 0.031 eV in rev-vdW-DF2 (3%). In the 38 quickest of 64 cases that were repeated whole, r²SCAN+rVV10's values differed by a median 0.013 eV (1%). But three of those searches ended with another path or site, and had values up to fourfold, or 1.5 eV, apart. RPBE has no dispersion term, so can put a state that dispersion binds, as it does a large adsorbed molecule, far too high. The methods' agreement is therefore also counted without it. A value “on a cluster” is a hybrid's on the slab, corrected to the named method on a cluster that is cut from it, and so isn't independent of that hybrid's."], "members": [{"member": "B", "r²SCAN+rVV10": 0.91, "CCSD(T) on a cluster": 1.07, "HSE06-D3(BJ)": 0.87, "rev-vdW-DF2": 0.85, "RPBE": 1.32, "ωB97M-V on a cluster": 1.12}, {"member": "Ga", "r²SCAN+rVV10": 0.9, "HSE06-D3(BJ)": 0.96, "rev-vdW-DF2": 0.88, "RPBE": 1.14, "ωB97M-V on a cluster": 1.22}, {"member": "In", "r²SCAN+rVV10": 0.87, "HSE06-D3(BJ)": 0.93, "rev-vdW-DF2": 0.83, "RPBE": 1.12, "ωB97M-V on a cluster": 1.2}], "agreement": {"margin": 0.03, "all methods but CCSD(T) on a cluster and RPBE and ωB97M-V on a cluster": {"on_each_member's_sign": {"agree": 3, "disagree": 0}, "on_each_pair's_order": {"agree": 0, "disagree": 1, "too_close_to_tell": 2}}, "all methods": {"on_each_member's_sign": {"agree": 3, "disagree": 0}, "on_each_pair's_order": {"agree": 0, "disagree": 2, "too_close_to_tell": 1}}, "HSE06-D3(BJ) against r²SCAN+rVV10": {"on_each_member's_sign": {"agree": 3, "disagree": 0}, "on_each_pair's_order": {"agree": 0, "disagree": 1, "too_close_to_tell": 2}, "mean_difference": 0.0267, "mean_absolute_difference_as_percent_of_the_mean_size": 6.0, "mean_absolute_difference_in_changes_between_members_as_percent_of_their_mean_size": null}, "rev-vdW-DF2 against r²SCAN+rVV10": {"on_each_member's_sign": {"agree": 3, "disagree": 0}, "on_each_pair's_order": {"agree": 0, "disagree": 0, "too_close_to_tell": 3}, "mean_difference": -0.04, "mean_absolute_difference_as_percent_of_the_mean_size": 4.5, "mean_absolute_difference_in_changes_between_members_as_percent_of_their_mean_size": null}, "RPBE against r²SCAN+rVV10": {"on_each_member's_sign": {"agree": 3, "disagree": 0}, "on_each_pair's_order": {"agree": 1, "disagree": 0, "too_close_to_tell": 2}, "mean_difference": 0.3, "mean_absolute_difference_as_percent_of_the_mean_size": 33.6, "mean_absolute_difference_in_changes_between_members_as_percent_of_their_mean_size": null}, "ωB97M-V on a cluster against r²SCAN+rVV10": {"on_each_member's_sign": {"agree": 3, "disagree": 0}, "on_each_pair's_order": {"agree": 0, "disagree": 1, "too_close_to_tell": 2}, "mean_difference": 0.287, "mean_absolute_difference_as_percent_of_the_mean_size": 32.1, "mean_absolute_difference_in_changes_between_members_as_percent_of_their_mean_size": null}}}, {"quantity": "the largest rise on the whole way from the reactants to the products, any desorption included, in eV", "methods_and_checks": ["Plane-wave PAW DFT on slabs in VASP 6.6.1, with no zero-point terms. A learned potential proposed the structures, r²SCAN+rVV10 converged them, and any other method is a single point on those. This sort of step hasn't been checked against measurements. Where 17 of our saddles' energies from the gas were set against experiments, mostly for small molecules on silicon and metals, r²SCAN+rVV10 was off by 0.38 eV on average (70% of their mean size), and too low in 16. On the same structures the error was 0.30 eV (55%) in rev-vdW-DF2, 0.28 eV (51%) in RPBE. These checks, and any counts of repeated searches, are from calculations in our DFT code, another code. On our DFT code's structures for 81 cases, VASP's barriers and energies differed from that code's by a mean 0.016 eV in r²SCAN+rVV10 (1.4% of their mean size), by 0.009 eV or less in HSE06-D3(BJ) and RPBE (under 1%), and by 0.031 eV in rev-vdW-DF2 (3%). In the 38 quickest of 64 cases that were repeated whole, r²SCAN+rVV10's values differed by a median 0.013 eV (1%). But three of those searches ended with another path or site, and had values up to fourfold, or 1.5 eV, apart. RPBE has no dispersion term, so can put a state that dispersion binds, as it does a large adsorbed molecule, far too high. The methods' agreement is therefore also counted without it. A value “on a cluster” is a hybrid's on the slab, corrected to the named method on a cluster that is cut from it, and so isn't independent of that hybrid's."], "members": [{"member": "B", "r²SCAN+rVV10": 0.91, "CCSD(T) on a cluster": 1.07, "HSE06-D3(BJ)": 0.87, "rev-vdW-DF2": 0.85, "RPBE": 1.73, "ωB97M-V on a cluster": 1.12}, {"member": "Ga", "r²SCAN+rVV10": 0.9, "HSE06-D3(BJ)": 0.96, "rev-vdW-DF2": 0.88, "RPBE": 1.63, "ωB97M-V on a cluster": 1.22}, {"member": "In", "r²SCAN+rVV10": 0.87, "HSE06-D3(BJ)": 0.93, "rev-vdW-DF2": 0.83, "RPBE": 1.55, "ωB97M-V on a cluster": 1.2}], "agreement": {"margin": 0.03, "all methods but CCSD(T) on a cluster and RPBE and ωB97M-V on a cluster": {"on_each_member's_sign": {"agree": 3, "disagree": 0}, "on_each_pair's_order": {"agree": 0, "disagree": 1, "too_close_to_tell": 2}}, "all methods": {"on_each_member's_sign": {"agree": 3, "disagree": 0}, "on_each_pair's_order": {"agree": 0, "disagree": 2, "too_close_to_tell": 1}}, "HSE06-D3(BJ) against r²SCAN+rVV10": {"on_each_member's_sign": {"agree": 3, "disagree": 0}, "on_each_pair's_order": {"agree": 0, "disagree": 1, "too_close_to_tell": 2}, "mean_difference": 0.0267, "mean_absolute_difference_as_percent_of_the_mean_size": 6.0, "mean_absolute_difference_in_changes_between_members_as_percent_of_their_mean_size": null}, "rev-vdW-DF2 against r²SCAN+rVV10": {"on_each_member's_sign": {"agree": 3, "disagree": 0}, "on_each_pair's_order": {"agree": 0, "disagree": 0, "too_close_to_tell": 3}, "mean_difference": -0.04, "mean_absolute_difference_as_percent_of_the_mean_size": 4.5, "mean_absolute_difference_in_changes_between_members_as_percent_of_their_mean_size": null}, "RPBE against r²SCAN+rVV10": {"on_each_member's_sign": {"agree": 3, "disagree": 0}, "on_each_pair's_order": {"agree": 1, "disagree": 0, "too_close_to_tell": 2}, "mean_difference": 0.743, "mean_absolute_difference_as_percent_of_the_mean_size": 83.2, "mean_absolute_difference_in_changes_between_members_as_percent_of_their_mean_size": null}, "ωB97M-V on a cluster against r²SCAN+rVV10": {"on_each_member's_sign": {"agree": 3, "disagree": 0}, "on_each_pair's_order": {"agree": 0, "disagree": 1, "too_close_to_tell": 2}, "mean_difference": 0.287, "mean_absolute_difference_as_percent_of_the_mean_size": 32.1, "mean_absolute_difference_in_changes_between_members_as_percent_of_their_mean_size": null}}}, {"quantity": "the saddle's energy from the gas, in eV", "methods_and_checks": ["Plane-wave PAW DFT on slabs in VASP 6.6.1, with no zero-point terms. A learned potential proposed the structures, r²SCAN+rVV10 converged them, and any other method is a single point on those. This sort of step hasn't been checked against measurements. Where 17 of our saddles' energies from the gas were set against experiments, mostly for small molecules on silicon and metals, r²SCAN+rVV10 was off by 0.38 eV on average (70% of their mean size), and too low in 16. On the same structures the error was 0.30 eV (55%) in rev-vdW-DF2, 0.28 eV (51%) in RPBE. These checks, and any counts of repeated searches, are from calculations in our DFT code, another code. On our DFT code's structures for 81 cases, VASP's barriers and energies differed from that code's by a mean 0.016 eV in r²SCAN+rVV10 (1.4% of their mean size), by 0.009 eV or less in HSE06-D3(BJ) and RPBE (under 1%), and by 0.031 eV in rev-vdW-DF2 (3%). In the 38 quickest of 64 cases that were repeated whole, r²SCAN+rVV10's values differed by a median 0.013 eV (1%). But three of those searches ended with another path or site, and had values up to fourfold, or 1.5 eV, apart. RPBE has no dispersion term, so can put a state that dispersion binds, as it does a large adsorbed molecule, far too high. The methods' agreement is therefore also counted without it. A value “on a cluster” is a hybrid's on the slab, corrected to the named method on a cluster that is cut from it, and so isn't independent of that hybrid's."], "members": [{"member": "B", "r²SCAN+rVV10": 0.45, "CCSD(T) on a cluster": 0.52, "HSE06-D3(BJ)": 0.3, "rev-vdW-DF2": 0.34, "RPBE": 1.73, "ωB97M-V on a cluster": 0.57}, {"member": "Ga", "r²SCAN+rVV10": 0.25, "HSE06-D3(BJ)": 0.19, "rev-vdW-DF2": 0.23, "RPBE": 1.63, "ωB97M-V on a cluster": 0.5}, {"member": "In", "r²SCAN+rVV10": 0.17, "HSE06-D3(BJ)": 0.1, "rev-vdW-DF2": 0.14, "RPBE": 1.55, "ωB97M-V on a cluster": 0.42}], "agreement": {"margin": 0.03, "all methods but CCSD(T) on a cluster and RPBE and ωB97M-V on a cluster": {"on_each_member's_sign": {"agree": 3, "disagree": 0}, "on_each_pair's_order": {"agree": 3, "disagree": 0}}, "all methods": {"on_each_member's_sign": {"agree": 3, "disagree": 0}, "on_each_pair's_order": {"agree": 3, "disagree": 0}}, "HSE06-D3(BJ) against r²SCAN+rVV10": {"on_each_member's_sign": {"agree": 3, "disagree": 0}, "on_each_pair's_order": {"agree": 3, "disagree": 0}, "mean_difference": -0.0933, "mean_absolute_difference_as_percent_of_the_mean_size": 32.2, "mean_absolute_difference_in_changes_between_members_as_percent_of_their_mean_size": 32.1}, "rev-vdW-DF2 against r²SCAN+rVV10": {"on_each_member's_sign": {"agree": 3, "disagree": 0}, "on_each_pair's_order": {"agree": 3, "disagree": 0}, "mean_difference": -0.0533, "mean_absolute_difference_as_percent_of_the_mean_size": 18.4, "mean_absolute_difference_in_changes_between_members_as_percent_of_their_mean_size": 32.1}, "RPBE against r²SCAN+rVV10": {"on_each_member's_sign": {"agree": 3, "disagree": 0}, "on_each_pair's_order": {"agree": 3, "disagree": 0}, "mean_difference": 1.35, "mean_absolute_difference_as_percent_of_the_mean_size": 464.4, "mean_absolute_difference_in_changes_between_members_as_percent_of_their_mean_size": 35.7}, "ωB97M-V on a cluster against r²SCAN+rVV10": {"on_each_member's_sign": {"agree": 3, "disagree": 0}, "on_each_pair's_order": {"agree": 3, "disagree": 0}, "mean_difference": 0.207, "mean_absolute_difference_as_percent_of_the_mean_size": 71.3, "mean_absolute_difference_in_changes_between_members_as_percent_of_their_mean_size": 46.4}}}, {"quantity": "the adsorption energy, in eV", "methods_and_checks": ["Plane-wave PAW DFT on slabs in VASP 6.6.1, with no zero-point terms. A learned potential proposed the structures, r²SCAN+rVV10 converged them, and any other method is a single point on those. This sort of step hasn't been checked against measurements. Where 17 of our saddles' energies from the gas were set against experiments, mostly for small molecules on silicon and metals, r²SCAN+rVV10 was off by 0.38 eV on average (70% of their mean size), and too low in 16. On the same structures the error was 0.30 eV (55%) in rev-vdW-DF2, 0.28 eV (51%) in RPBE. These checks, and any counts of repeated searches, are from calculations in our DFT code, another code. On our DFT code's structures for 81 cases, VASP's barriers and energies differed from that code's by a mean 0.016 eV in r²SCAN+rVV10 (1.4% of their mean size), by 0.009 eV or less in HSE06-D3(BJ) and RPBE (under 1%), and by 0.031 eV in rev-vdW-DF2 (3%). In the 38 quickest of 64 cases that were repeated whole, r²SCAN+rVV10's values differed by a median 0.013 eV (1%). But three of those searches ended with another path or site, and had values up to fourfold, or 1.5 eV, apart. RPBE has no dispersion term, so can put a state that dispersion binds, as it does a large adsorbed molecule, far too high. The methods' agreement is therefore also counted without it. A value “on a cluster” is a hybrid's on the slab, corrected to the named method on a cluster that is cut from it, and so isn't independent of that hybrid's."], "members": [{"member": "B", "r²SCAN+rVV10": -0.47, "CCSD(T) on a cluster": -0.55, "HSE06-D3(BJ)": -0.57, "rev-vdW-DF2": -0.51, "RPBE": 0.41, "ωB97M-V on a cluster": -0.55}, {"member": "Ga", "r²SCAN+rVV10": -0.65, "HSE06-D3(BJ)": -0.77, "rev-vdW-DF2": -0.65, "RPBE": 0.48, "ωB97M-V on a cluster": -0.72}, {"member": "In", "r²SCAN+rVV10": -0.7, "HSE06-D3(BJ)": -0.83, "rev-vdW-DF2": -0.69, "RPBE": 0.43, "ωB97M-V on a cluster": -0.78}], "agreement": {"margin": 0.03, "all methods but CCSD(T) on a cluster and RPBE and ωB97M-V on a cluster": {"on_each_member's_sign": {"agree": 3, "disagree": 0}, "on_each_pair's_order": {"agree": 3, "disagree": 0}}, "all methods": {"on_each_member's_sign": {"agree": 0, "disagree": 3}, "on_each_pair's_order": {"agree": 1, "disagree": 1, "too_close_to_tell": 1}}, "HSE06-D3(BJ) against r²SCAN+rVV10": {"on_each_member's_sign": {"agree": 3, "disagree": 0}, "on_each_pair's_order": {"agree": 3, "disagree": 0}, "mean_difference": -0.117, "mean_absolute_difference_as_percent_of_the_mean_size": 19.2, "mean_absolute_difference_in_changes_between_members_as_percent_of_their_mean_size": 13.0}, "rev-vdW-DF2 against r²SCAN+rVV10": {"on_each_member's_sign": {"agree": 3, "disagree": 0}, "on_each_pair's_order": {"agree": 3, "disagree": 0}, "mean_difference": -0.01, "mean_absolute_difference_as_percent_of_the_mean_size": 2.7, "mean_absolute_difference_in_changes_between_members_as_percent_of_their_mean_size": 21.7}, "RPBE against r²SCAN+rVV10": {"on_each_member's_sign": {"agree": 0, "disagree": 3}, "on_each_pair's_order": {"agree": 1, "disagree": 1, "too_close_to_tell": 1}, "mean_difference": 1.05, "mean_absolute_difference_as_percent_of_the_mean_size": 172.5, "mean_absolute_difference_in_changes_between_members_as_percent_of_their_mean_size": 108.7}, "ωB97M-V on a cluster against r²SCAN+rVV10": {"on_each_member's_sign": {"agree": 3, "disagree": 0}, "on_each_pair's_order": {"agree": 3, "disagree": 0}, "mean_difference": -0.0767, "mean_absolute_difference_as_percent_of_the_mean_size": 12.6, "mean_absolute_difference_in_changes_between_members_as_percent_of_their_mean_size": 4.3}}}, {"quantity": "the reaction energy, in eV", "methods_and_checks": ["Plane-wave PAW DFT on slabs in VASP 6.6.1, with no zero-point terms. A learned potential proposed the structures, r²SCAN+rVV10 converged them, and any other method is a single point on those. This sort of step hasn't been checked against measurements. Where 17 of our saddles' energies from the gas were set against experiments, mostly for small molecules on silicon and metals, r²SCAN+rVV10 was off by 0.38 eV on average (70% of their mean size), and too low in 16. On the same structures the error was 0.30 eV (55%) in rev-vdW-DF2, 0.28 eV (51%) in RPBE. These checks, and any counts of repeated searches, are from calculations in our DFT code, another code. On our DFT code's structures for 81 cases, VASP's barriers and energies differed from that code's by a mean 0.016 eV in r²SCAN+rVV10 (1.4% of their mean size), by 0.009 eV or less in HSE06-D3(BJ) and RPBE (under 1%), and by 0.031 eV in rev-vdW-DF2 (3%). In the 38 quickest of 64 cases that were repeated whole, r²SCAN+rVV10's values differed by a median 0.013 eV (1%). But three of those searches ended with another path or site, and had values up to fourfold, or 1.5 eV, apart. RPBE has no dispersion term, so can put a state that dispersion binds, as it does a large adsorbed molecule, far too high. The methods' agreement is therefore also counted without it. A value “on a cluster” is a hybrid's on the slab, corrected to the named method on a cluster that is cut from it, and so isn't independent of that hybrid's."], "members": [{"member": "B", "note": "In RPBE another of its products lies lower.", "r²SCAN+rVV10": -0.35, "HSE06-D3(BJ)": -0.47, "rev-vdW-DF2": -0.39, "RPBE": 0.12}, {"member": "Ga", "r²SCAN+rVV10": -1.08, "HSE06-D3(BJ)": -1.25, "rev-vdW-DF2": -1.09, "RPBE": -0.63, "ωB97M-V on a cluster": -1.09}, {"member": "In", "note": "In RPBE another of its products lies lower.", "r²SCAN+rVV10": -1.45, "HSE06-D3(BJ)": -1.64, "rev-vdW-DF2": -1.45, "RPBE": -0.77}], "agreement": {"margin": 0.03, "all methods but RPBE and ωB97M-V on a cluster": {"on_each_member's_sign": {"agree": 3, "disagree": 0}, "on_each_pair's_order": {"agree": 3, "disagree": 0}}, "all methods": {"on_each_member's_sign": {"agree": 2, "disagree": 1}, "on_each_pair's_order": {"agree": 3, "disagree": 0}}, "HSE06-D3(BJ) against r²SCAN+rVV10": {"on_each_member's_sign": {"agree": 3, "disagree": 0}, "on_each_pair's_order": {"agree": 3, "disagree": 0}, "mean_difference": -0.16, "mean_absolute_difference_as_percent_of_the_mean_size": 16.7, "mean_absolute_difference_in_changes_between_members_as_percent_of_their_mean_size": 6.4}, "rev-vdW-DF2 against r²SCAN+rVV10": {"on_each_member's_sign": {"agree": 3, "disagree": 0}, "on_each_pair's_order": {"agree": 3, "disagree": 0}, "mean_difference": -0.0167, "mean_absolute_difference_as_percent_of_the_mean_size": 1.7, "mean_absolute_difference_in_changes_between_members_as_percent_of_their_mean_size": 3.6}, "RPBE against r²SCAN+rVV10": {"on_each_member's_sign": {"agree": 2, "disagree": 1}, "on_each_pair's_order": {"agree": 3, "disagree": 0}, "mean_difference": 0.533, "mean_absolute_difference_as_percent_of_the_mean_size": 55.6, "mean_absolute_difference_in_changes_between_members_as_percent_of_their_mean_size": 20.9}}}]}